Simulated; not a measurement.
{"material": "amorphous Al₀.₉B₀.₁O₀.₆N₀.₆ on GaN", "family": "amorphous insulators on GaN and silicon carbide", "design": {"channel": "GaN", "host": "Al", "guest": "B", "share": 0.1, "nitrogen": 0.5}, "what": "one cell of amorphous Al₀.₉B₀.₁O₀.₆N₀.₆", "formula": "Al54B6N36O36", "method": "Quenched from the melt with the learned potential PET-MAD, which also gave the vibrations, and relaxed with its cell in r²SCAN (our DFT code). The gap with vibrations is from one snapshot, so its difference from the gap at rest is noisy. A gap is at Γ. It passes over one filled level for every 20 anions, and up to as many empty ones that are spread over fewer than ten atoms. The optical permittivity is from r²SCAN in VASP.", "check_against_measurements": {"summary": "Barriers for holes were compared with 18 photoemission values from three groups, mostly of simple oxides on GaN. A change of insulator within one group's values was 0.63 eV off, against 1.03 eV for predicting no change, but among the metal oxides alone it was hardly better than predicting no change. Barriers for electrons failed the same check (1.6 eV off, no better than no change), and oxynitrides, the interface's own dipole and the other properties are unchecked.", "properties": {"barrier for holes": {"bar": "missed, with an error in a change of 0.63 eV, where 0.5 was allowed and predicting no change gives 1.03", "least_change_taken_as_resolved": "0.65 eV"}}, "failed": {"barrier for electrons": "an error in a change of 1.63 eV, against a bar of 0.50 and 1.60 for predicting no change"}}, "known_limit": "Against 12 measured cases on GaN and SiC, ten of this method's conduction edges were within about 0.8 eV, as often high as low. MgO's was about 3 eV too low, and that of an oxide of Al and Ti 1.5 eV too high. So a change in the barrier for electrons between insulators was no better than predicting none.", "caveats": ["By our own rule, a cell is partly crystallised if its cations' strongest Bragg peak is over half a perfect crystal's. Glassy ones have 0.15 to 0.4 of it, and some lie between.", "The hybrid's gaps of these glasses can miss those of real films by about 2 eV either way. Silica's is 9.9 eV against a measured 8.9 (Afanas'ev and Stesmans, 2000), and MgO's barriers on GaN are 2.3 eV for holes and 0.1 for electrons, against a measured 1.2 and 2.8 (Supardan and colleagues, 2019)."], "quench_ps": 13.8, "partly_crystallised": false, "gap_ev": {"r2scan": 2.993, "hse06": 3.824, "dielectric_dependent_pbe0": 4.996, "dielectric_dependent_pbe0_with_vibrations": 4.833}, "cations": {"Al": {"anions_around": 4.074, "median_bond_angstrom": 1.835}, "B": {"anions_around": 2.833, "median_bond_angstrom": 1.446}}, "largest_force_left_ev_angstrom": 0.016, "structure_from_learned_potential": {"lattice_angstrom": [[11.617, 0.0, 0.0], [0.0, 11.617, 0.0], [0.0, 0.0, 11.617]], "sites_fractional": [["Al", 0.6613, 0.1671, 0.3731], ["Al", 0.3741, 0.5984, 0.3889], ["Al", 0.4312, 0.1716, 0.1507], ["O", 0.4168, 0.6827, 0.8865], ["N", 0.9878, 0.9674, 0.4615], ["Al", 0.7688, 0.7327, 0.2216], ["Al", 0.7079, 0.815, 0.6875], ["Al", 0.3073, 0.4577, 0.5539], ["Al", 0.6115, 0.0563, 0.0397], ["O", 0.4655, 0.2775, 0.7935], ["O", 0.4083, 0.8212, 0.7023], ["Al", 0.2157, 0.7196, 0.577], ["O", 0.5582, 0.4062, 0.1966], ["O", 0.317, 0.4125, 0.9416], ["O", 0.7116, 0.1897, 0.2258], ["N", 0.6819, 0.4167, 0.6001], ["N", 0.0884, 0.6988, 0.1429], ["O", 0.1536, 0.5207, 0.2752], ["Al", 0.3975, 0.5521, 0.9842], ["B", 0.6398, 0.3626, 0.5054], ["Al", 0.1703, 0.5175, 0.7293], ["N", 0.6176, 0.0683, 0.8846], ["Al", 0.1592, 0.0442, 0.88], ["N", 0.7641, 0.8675, 0.8261], ["O", 0.3964, 0.927, 0.2964], ["Al", 0.5534, 0.9207, 0.2729], ["B", 0.9773, 0.4564, 0.0063], ["N", 0.6032, 0.6733, 0.6906], ["N", 0.7863, 0.1474, 0.4608], ["Al", 0.7858, 0.5049, 0.9626], ["N", 0.2418, 0.9275, 0.8086], ["B", 0.8198, 0.9094, 0.1223], ["O", 0.3017, 0.6861, 0.2902], ["Al", 0.1296, 0.9252, 0.6981], ["B", 0.0635, 0.5542, 0.513], ["B", 0.2146, 0.4219, 0.3155], ["Al", 0.0349, 0.7027, 0.7794], ["Al", 0.6046, 0.7095, 0.39], ["O", 0.1316, 0.9943, 0.0378], ["N", 0.09, 0.4299, 0.0345], ["Al", 0.3107, 0.7764, 0.8181], ["Al", 0.8306, 0.4698, 0.1845], ["O", 0.5068, 0.4933, 0.8821], ["N", 0.8959, 0.3008, 0.6824], ["Al", 0.4009, 0.4074, 0.8178], ["Al", 0.3987, 0.0538, 0.3856], ["N", 0.3012, 0.8328, 0.0842], ["O", 0.4267, 0.074, 0.7224], ["O", 0.717, 0.6238, 0.4656], ["Al", 0.1525, 0.8506, 0.1345], ["Al", 0.7273, 0.2998, 0.7026], ["Al", 0.7964, 0.7538, 0.9238], ["O", 0.0079, 0.8357, 0.7006], ["Al", 0.2444, 0.18, 0.2827], ["Al", 0.9388, 0.142, 0.7436], ["Al", 0.5722, 0.2237, 0.8904], ["O", 0.9571, 0.7196, 0.909], ["Al", 0.3433, 0.9549, 0.6578], ["N", 0.1653, 0.3129, 0.2844], ["N", 0.8299, 0.7888, 0.0825], ["Al", 0.7329, 0.0796, 0.5879], ["O", 0.8663, 0.0372, 0.6564], ["N", 0.6448, 0.9497, 0.6299], ["Al", 0.4331, 0.3219, 0.3985], ["N", 0.6328, 0.7896, 0.2597], ["N", 0.6296, 0.1798, 0.6626], ["Al", 0.8307, 0.091, 0.1961], ["O", 0.7582, 0.367, 0.0695], ["N", 0.8692, 0.1394, 0.8829], ["Al", 0.9612, 0.8729, 0.3282], ["Al", 0.9198, 0.9041, 0.5942], ["O", 0.8825, 0.7331, 0.3369], ["Al", 0.572, 0.5524, 0.2076], ["Al", 0.8231, 0.277, 0.9336], ["N", 0.2856, 0.1013, 0.141], ["N", 0.7066, 0.6242, 0.9136], ["N", 0.3498, 0.6234, 0.5442], ["Al", 0.3504, 0.6998, 0.1449], ["O", 0.8281, 0.7801, 0.5794], ["N", 0.5928, 0.3097, 0.4178], ["N", 0.2131, 0.8871, 0.5685], ["O", 0.2323, 0.0709, 0.3884], ["Al", 0.8702, 0.6593, 0.4724], ["O", 0.1254, 0.3804, 0.7998], ["N", 0.9054, 0.5431, 0.0684], ["O", 0.3961, 0.3069, 0.5546], ["N", 0.1845, 0.1792, 0.9593], ["O", 0.6944, 0.3155, 0.8547], ["O", 0.9988, 0.2566, 0.4551], ["Al", 0.6707, 0.5707, 0.5971], ["Al", 0.9592, 0.6928, 0.061], ["N", 0.1188, 0.8585, 0.2966], ["N", 0.3217, 0.442, 0.3849], ["Al", 0.4675, 0.2102, 0.6536], ["Al", 0.145, 0.5476, 0.1222], ["Al", 0.7744, 0.0112, 0.8957], ["O", 0.5194, 0.588, 0.3462], ["N", 0.7629, 0.0072, 0.0619], ["O", 0.1473, 0.48, 0.5721], ["Al", 0.5502, 0.9399, 0.5054], ["Al", 0.9314, 0.1163, 0.4229], ["O", 0.4802, 0.6177, 0.1062], ["O", 0.9529, 0.1558, 0.2666], ["O", 0.5075, 0.0017, 0.1346], ["O", 0.4137, 0.012, 0.5296], ["O", 0.3165, 0.46, 0.7083], ["B", 0.1975, 0.1005, 0.0524], ["N", 0.8618, 0.9424, 0.2322], ["Al", 0.4663, 0.7197, 0.6042], ["Al", 0.925, 0.3611, 0.5343], ["N", 0.1933, 0.6817, 0.7455], ["Al", 0.9771, 0.4097, 0.7746], ["Al", 0.6398, 0.2992, 0.1418], ["O", 0.9005, 0.3918, 0.2828], ["N", 0.5749, 0.0352, 0.3792], ["Al", 0.5664, 0.6307, 0.8443], ["N", 0.9443, 0.5179, 0.5082], ["N", 0.5215, 0.7925, 0.4823], ["Al", 0.1803, 0.3376, 0.9413], ["O", 0.0094, 0.5556, 0.7431], ["Al", 0.3576, 0.9542, 0.1529], ["Al", 0.0106, 0.2958, 0.3023], ["Al", 0.5753, 0.0382, 0.7407], ["N", 0.5467, 0.2115, 0.0498], ["N", 0.4034, 0.1994, 0.3048], ["Al", 0.1533, 0.9453, 0.4295], ["N", 0.9057, 0.4076, 0.9112], ["N", 0.101, 0.6663, 0.4723], ["O", 0.0739, 0.0659, 0.7489], ["O", 0.7265, 0.5781, 0.2134], ["O", 0.2783, 0.5877, 0.0691], ["Al", 0.1419, 0.6929, 0.312]]}, "structure_after_r2scan": {"lattice_angstrom": [[11.778, 0.11, -0.008], [0.11, 11.235, 0.14], [-0.008, 0.14, 11.936]], "sites_fractional": [["Al", 0.6578, 0.169, 0.3733], ["Al", 0.3769, 0.5991, 0.3923], ["Al", 0.4321, 0.1751, 0.1511], ["O", 0.4147, 0.683, 0.8857], ["N", 0.9856, 0.9625, 0.4573], ["Al", 0.7727, 0.7383, 0.2221], ["Al", 0.7091, 0.8117, 0.6905], ["Al", 0.3066, 0.4536, 0.5561], ["Al", 0.607, 0.0561, 0.0386], ["O", 0.4683, 0.2803, 0.7932], ["O", 0.4045, 0.8163, 0.6963], ["Al", 0.2187, 0.7195, 0.5767], ["O", 0.5606, 0.4089, 0.1938], ["O", 0.3144, 0.4184, 0.9385], ["O", 0.7065, 0.1902, 0.229], ["N", 0.683, 0.4146, 0.597], ["N", 0.0872, 0.7032, 0.1372], ["O", 0.1509, 0.5264, 0.2756], ["Al", 0.3985, 0.5535, 0.9883], ["B", 0.6385, 0.3617, 0.5058], ["Al", 0.1682, 0.5128, 0.7263], ["N", 0.6129, 0.068, 0.8865], ["Al", 0.1612, 0.0447, 0.8774], ["N", 0.7583, 0.8672, 0.8256], ["O", 0.3994, 0.9257, 0.2972], ["Al", 0.5532, 0.9241, 0.2757], ["B", 0.9788, 0.4551, 0.0067], ["N", 0.6037, 0.6699, 0.6936], ["N", 0.7796, 0.1425, 0.4599], ["Al", 0.7869, 0.4995, 0.9647], ["N", 0.2419, 0.9268, 0.8043], ["B", 0.8198, 0.9119, 0.1179], ["O", 0.3032, 0.6864, 0.2929], ["Al", 0.1303, 0.9279, 0.6967], ["B", 0.0674, 0.5564, 0.513], ["B", 0.2115, 0.4241, 0.32], ["Al", 0.0344, 0.7031, 0.7795], ["Al", 0.6057, 0.7063, 0.3883], ["O", 0.1344, 0.9948, 0.0365], ["N", 0.092, 0.4331, 0.0333], ["Al", 0.3093, 0.7724, 0.8099], ["Al", 0.8307, 0.4708, 0.1815], ["O", 0.5063, 0.489, 0.8885], ["N", 0.8964, 0.3021, 0.6853], ["Al", 0.3984, 0.4116, 0.8197], ["Al", 0.3978, 0.0522, 0.3862], ["N", 0.3019, 0.8342, 0.091], ["O", 0.4305, 0.0723, 0.7172], ["O", 0.7177, 0.6213, 0.4642], ["Al", 0.1536, 0.8539, 0.1342], ["Al", 0.7291, 0.3006, 0.7056], ["Al", 0.7952, 0.7511, 0.9238], ["O", 0.0093, 0.8379, 0.6979], ["Al", 0.2453, 0.1805, 0.2795], ["Al", 0.936, 0.1372, 0.7422], ["Al", 0.5723, 0.2306, 0.8922], ["O", 0.9568, 0.7209, 0.9065], ["Al", 0.343, 0.9576, 0.6533], ["N", 0.1613, 0.314, 0.2905], ["N", 0.828, 0.789, 0.0782], ["Al", 0.7312, 0.079, 0.5892], ["O", 0.8672, 0.0361, 0.6511], ["N", 0.6428, 0.9476, 0.6299], ["Al", 0.4306, 0.3213, 0.3999], ["N", 0.6353, 0.791, 0.2617], ["N", 0.6324, 0.1804, 0.6672], ["Al", 0.8267, 0.0938, 0.199], ["O", 0.7606, 0.362, 0.0675], ["N", 0.8678, 0.1321, 0.8771], ["Al", 0.9631, 0.8716, 0.3246], ["Al", 0.9212, 0.9005, 0.5898], ["O", 0.8829, 0.7316, 0.3376], ["Al", 0.5745, 0.5591, 0.2065], ["Al", 0.8247, 0.271, 0.9323], ["N", 0.2854, 0.1067, 0.1396], ["N", 0.7055, 0.6213, 0.9136], ["N", 0.3539, 0.6199, 0.5448], ["Al", 0.3518, 0.6968, 0.1513], ["O", 0.8286, 0.7751, 0.5817], ["N", 0.588, 0.3132, 0.4204], ["N", 0.2115, 0.8925, 0.5689], ["O", 0.2342, 0.069, 0.3854], ["Al", 0.866, 0.6582, 0.4707], ["O", 0.1237, 0.3781, 0.8023], ["N", 0.9042, 0.5419, 0.0654], ["O", 0.3982, 0.3068, 0.5549], ["N", 0.1915, 0.1793, 0.9545], ["O", 0.6976, 0.3175, 0.8545], ["O", 0.9931, 0.2544, 0.4574], ["Al", 0.6712, 0.5732, 0.5953], ["Al", 0.9605, 0.6954, 0.0566], ["N", 0.1189, 0.8608, 0.2945], ["N", 0.3161, 0.4424, 0.3887], ["Al", 0.4723, 0.215, 0.6574], ["Al", 0.1463, 0.5485, 0.1236], ["Al", 0.7687, 0.0103, 0.8972], ["O", 0.5188, 0.5868, 0.3432], ["N", 0.7595, 0.0146, 0.0623], ["O", 0.1481, 0.4761, 0.5754], ["Al", 0.5506, 0.9387, 0.5074], ["Al", 0.9236, 0.1152, 0.4237], ["O", 0.4824, 0.6243, 0.1048], ["O", 0.9458, 0.1569, 0.2715], ["O", 0.5067, 0.0058, 0.1385], ["O", 0.4127, 0.0095, 0.5275], ["O", 0.3137, 0.4544, 0.7082], ["B", 0.202, 0.101, 0.0489], ["N", 0.8624, 0.9388, 0.2259], ["Al", 0.4679, 0.7154, 0.6038], ["Al", 0.931, 0.3627, 0.5412], ["N", 0.1921, 0.6794, 0.7421], ["Al", 0.9764, 0.4082, 0.7788], ["Al", 0.6396, 0.3002, 0.1376], ["O", 0.9016, 0.3985, 0.283], ["N", 0.5709, 0.036, 0.3816], ["Al", 0.5676, 0.6276, 0.8457], ["N", 0.9502, 0.5209, 0.5077], ["N", 0.5257, 0.7866, 0.4837], ["Al", 0.1813, 0.3418, 0.9401], ["O", 0.0061, 0.5564, 0.7395], ["Al", 0.3586, 0.9542, 0.1583], ["Al", 0.0086, 0.2975, 0.3082], ["Al", 0.5777, 0.0356, 0.7433], ["N", 0.5452, 0.216, 0.0479], ["N", 0.4017, 0.202, 0.3017], ["Al", 0.1504, 0.9449, 0.4282], ["N", 0.9096, 0.403, 0.9144], ["N", 0.1106, 0.6678, 0.4707], ["O", 0.0742, 0.0698, 0.7496], ["O", 0.7271, 0.5803, 0.211], ["O", 0.2847, 0.5783, 0.0823], ["Al", 0.1462, 0.6919, 0.3141]]}, "run_times": ["r²SCAN and HSE06 on the channel's crystal in our DFT code (4 atoms): 11 s on 16 vCPUs (Intel Xeon).", "melt, quench and vibrations of the glass with PET-MAD, 6 runs (132 atoms): 3,416 to 4,299 s each on 4 vCPUs (AMD EPYC).", "r²SCAN relaxation of the glass in our DFT code, 6 runs (132 atoms): 157 to 301 s each on 16 vCPUs (AMD EPYC, Intel Xeon).", "levels of the glass in our DFT code, once with HSE06 and twice with dielectric-dependent PBE0, 6 runs (132 atoms): 135 to 300 s each on 16 vCPUs (AMD EPYC, Intel Xeon).", "melt and quench of the insulator on the channel with PET-MAD, 10 runs (316 atoms): 812 to 3,487 s each on 16 vCPUs (AMD EPYC, Intel Xeon).", "r²SCAN relaxation of the stack in our DFT code, 10 runs (406 atoms): 387 to 1,440 s each on 16 vCPUs (AMD EPYC, Intel Xeon)."]}